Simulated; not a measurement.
{"title": "Selective deposition: Ru(EtCp)₂ [bis(ethylcyclopentadienyl)ruthenium] on a layer of the inhibitor Hacac [acetylacetone (enol)] on bare Ru(0001)", "layer": {"each_molecule_binds_by": "Hacac → C₅H₇O₂* + ½ H₂", "molecules_in_the_full_cell": 4, "molecules_per_nm2": 2.5, "note": "The layer is taken as given here, whether or not it would form and last at a process's temperature."}, "notation": "A star marks what is bound to the surface, and an inhibitor's group is written as its formula in square brackets.", "series": [{"series": "Selective deposition: Ru(EtCp)₂ [bis(ethylcyclopentadienyl)ruthenium] on a layer of Hacac [acetylacetone (enol)] on each surface", "what_changes": "the surface"}, {"series": "Selective deposition: each precursor on a layer of Hacac [acetylacetone (enol)] on bare Ru(0001)", "what_changes": "the precursor"}, {"series": "Selective deposition: Ru(EtCp)₂ [bis(ethylcyclopentadienyl)ruthenium] on a layer of each inhibitor on bare Ru(0001)", "what_changes": "the inhibitor"}], "method": {"slab": "The slab was cut from the bulk crystal, with 4 atomic layers. The lowest 2 are held at the bulk's places. Its pattern was then repeated in a wider cell. Learned potentials proposed the layer's packing. For this record DFT relaxed all but the 50 held atoms of the slab's 156 (Ru₁₀₀C₂₀H₂₈O₈), in a periodic cell of 13.49 by 13.49 Å at 120° (1.57 nm²) that is 30 Å high. Those atoms and that height are the full layer's.", "dft": "Plane-wave PAW DFT, with a cutoff of 540 eV (around which the plane waves fade out), a 2×2 mesh of k-points shifted from Γ by 0.5 and 0.5 of a step, Gaussian smearing of 0.2 eV and a dipole correction. Each gas is one molecule in a box, at the same cutoff. Structures were converged on r²SCAN+rVV10's own forces, to 0.05 eV/Å, or at worst 0.1, unless a doubt says otherwise, by our optimiser, in which a learned potential only chooses the next point. Each energy is then a single point with a search for lower electronic states, magnetic ones included. The values in optB88-vdW and rev-vdW-DF2 are such single points on r²SCAN+rVV10's structures, and not those methods' own minima or saddles.", "search": "The structures were proposed by the potential PET-MAD (PET-MAD-S 1.6, learned from r²SCAN without spin), with D3(BJ) added. For binding, the whole precursor was dropped on the layer from up to 30 starts, and the lowest were briefly annealed with the layer. A reaction's own start counts as bound too, unless the potential's way in to it has a hump that would hinder it. A lower start behind such a hump is noted, or listed as a reaction if it binds by over 1.8 eV. Each search's energies count from the lowest, in DFT, of a few forms of the layer alone, among them any lower one that it had itself made. These reactions were searched, unless a note says otherwise: the sort that is fastest on the clean face and up to two others, at the roomiest places that the layer leaves, and the likeliest of a few sorts of attack on the inhibitor. For each, the precursor was lowered into the layer from up to 30 starts, held with its bonds half made, and annealed. The lowest structures were climbed to saddles, or scanned along those bonds. Where the top was low, the precursor was also drawn back out by stages, to look for a higher point on its way in. DFT then converged the best path's top and its products, but didn't follow the path between them. A saddle has a negative curvature in DFT along the reacting bonds, and may have soft unstable motions besides. Where none was reached, the top is a structure that springs held, without the springs' energy, which can lie above or below the true saddle. Where the way in has a top too, the values are for the one whose free energy at 500 K is estimated to be higher, and each rate takes whichever is higher by its own method and temperature. A second learned potential also annealed some of the best structures, and its structure is used where DFT found that clearly lower. A lower pose or path, or another reaction altogether, may exist.", "warnings": "The optimiser's points go through the program's interface for dynamics, which can warn of a trajectory's energy whenever the search jumps to an unrelated structure. A real change of electronic state at a given structure shows against its single point, and is then listed as a doubt.", "states": "All of these are r²SCAN+rVV10's, unless a key names another method. An atom's number is its place in the cell, and a bonded neighbour is any atom within about 1.3 times the sum of the covalent radii, which at a saddle can be a mere contact. Energies count from the surface before the step, with any arriving gas far away. The dipole is the whole cell's, and is positive where its positive end is on top. The room above a site is the mean distance to the inhibitors' nearest heavy atom from points 1.5, 3 and 4.5 Å above it, each counted up to 6 Å. Positions are those of the precursor and the atoms that hold it, with the vacuum along +z.", "rates": "Rates are by transition-state theory, from each named method's energies on r²SCAN+rVV10's structures, with a value for each temperature. The spread is the range of the methods' logarithms. rev-vdW-DF2 and optB88-vdW are close kin, so their agreement shows little. Gases are ideal, with their translation, rigid rotation, symmetry number and spin. Estimated vibrations come from a rule of ours, which turns a gas's rigid motions into soft vibrations and is fitted to calculated ones, so their prefactors are only typical ones. On 919 calculated states, most of them outside that fit, it misses the free energy's thermal part by 12% on average (about 13-fold in a rate at 280 °C), and by far more with bulky ligands, so it's shifted to match a like calculated state where there is one. For a bulky precursor that is bonded or reacting on an insulator's layer, that shift instead comes from fits of ours to how tightly its structure is held, made on about 4,000 calculated states. With each face left out in turn, they miss those states' thermal part by 5% on average (about threefold in a rate at 250 °C). They're less sure in the most crowded states, and at a top that is no saddle. On a conductor's layer the same fits are used, and are less sure, since they were made on insulators. They're corrected there by half of their mean miss on the clean face, for that precursor or else for others. Every site is taken to cover 0.2 nm², to match the calculated one, to ignore its neighbours and to trap each molecule that strikes it while it's empty. Desorption follows from that by detailed balance. “At once” marks a constant over kT/h, about 10¹³ s⁻¹, where this theory fails and no spread is given. A reaction's rate is how fast an unreacted site is converted for good, if that were its only reaction. A product can fall back until its by-product leaves, or until a further step uses it up, which is assumed to take a second. Only the time that a site spends unreacted is counted, so a rate can exceed that step's. An H atom that splits off an arriving molecule on a metal is assumed not to return. The rate includes the wait for a molecule, so it can't exceed the collisions, and methods that all reach that limit may still differ on the barrier. Tunnelling, other conformers and a weakly bound molecule's free gliding are left out, so the spread isn't the whole error. These are single steps on an ideal face, and not rates of growth."}, "known_errors": ["This method's transition states missed our check against measurements: r²SCAN+rVV10 put 18 of 19, mostly of small molecules on silicon and metals, lower against the gas than experiments do, and was off by 0.38 eV on average (76% of their mean size, or 3.7 decades in a rate at 250 °C), and rev-vdW-DF2 by 0.30 eV (59%). A second check judged r²SCAN+rVV10's mean errors by pass marks that we fixed beforehand. Its measurements are mostly of small molecules, and its desorptions mostly of weakly bound ones, near 200 K. The 55 free-energy barriers to desorption from metals were 22% off, mostly too high, which passes, but is no better than guessing one value for all (rev-vdW-DF2 was 30% off, mostly too low, and misses). Without Au and Ag r²SCAN+rVV10's error is 32%, which would miss. The 31 on bare oxides and graphite were 18% off, which passes (rev-vdW-DF2 was 29% off, and misses). The 20 prefactors of desorption were 1.5 decades off, mostly too high, which only just passes, but is no better than guessing one value for all. The 16 free-energy barriers to a first reaction on metals were 26% off, mostly too low, which misses (rev-vdW-DF2 was 26% off, mostly too low, and misses). The 14 free-energy barriers to a layer's decomposition on metals were 51% off, mostly too high, which misses, and is no better than guessing one value for all (rev-vdW-DF2 was 50% off, and misses). The worst was four times too high, in a perfect layer that left its fragments no free site, and 3 more layers gave no value. The 10 chances that a precursor reacts at a collision were 4.2 decades off, too high in 8, which misses, and is no better than guessing one value for all (rev-vdW-DF2 was 4.0 decades off, too high in 8, and misses). About half of those references are our estimates from the dose that saturates a face, whereas the calculation is for its best site. The 12 chances that H₂ or CH₄ reacts at a collision with a metal were 1.6 decades off, too high in 12, which passes (rev-vdW-DF2 was 1.0 decades off, too high in 10, and passes). The 43 full layers' densities were 27% off, which misses. On metals the outcome was right for 42 of 43 molecules that react on heating, and 18 of 27 that leave whole, which misses. Another 5 of its slowest cases hadn't ended. No rate was checked for a precursor of Mo, Ru or Hf, on a native oxide, or for any precursor on a layer.", "The layer is one packing in a small periodic cell, on an ideal slab, and a missing molecule repeats in every cell. A real layer has a range of gaps, and boundaries and dirt, and can spread aside to make room. A co-reactant can also change it, as by hydrolysing a silane's remaining ligands. So these numbers don't say whether a real film grows. No barrier in a layer has been checked against a measurement.", "Forty cases on layers were searched again, from another seed and with twice the effort. In r²SCAN+rVV10, 76 bound states moved by 0.06 eV on average (5% of the binding), and three were lower by 0.2 to 0.9 eV. 126 reactions' tops moved by 0.15 eV (13% of their mean distance from the gas's level): 12 were lower by 0.2 to 1.3 eV, and 14 higher by 0.2 to 1.0. So the fastest rate at 250 °C moved over a hundredfold on 17 of 75 faces. Both searches share their potentials and their rules for sites, and can miss the same path.", "Outside the rates, energies are electronic ones, extrapolated to no smearing, with no zero-point, thermal or entropy terms and no spin–orbit coupling. They hold for this slab and coverage, and the slab's size wasn't varied for this case.", "These are calculated steps on ideal slabs, and no forecast of whether or where a film grows, even where the methods agree. A rule that we built on such steps called 22 of 50 published cases of selective deposition rightly (44%), where always saying “no selectivity” gets 25."], "on_the_full_layer": {"the_layer_alone": {"room_above_the_roomiest_site_Å": 2.9, "work_function_eV": 3.36, "dipole_e_Å": 1.52}, "binding": {"value": {"quantity": "adsorption energy of the whole precursor, which is negative where it binds", "eV": {"r²SCAN+rVV10": -0.95, "optB88-vdW": -1.17, "rev-vdW-DF2": -0.85}, "agreement": "The slab's 3 methods with dispersion agree on the sign, and span 0.32 eV, or 34% of r²SCAN+rVV10's value."}, "held_by": "no bond or hydrogen bond, going by distances", "shortest_distances_Å": {"its H to an inhibitor's O": 2.42}, "height_of_its_Ru_above_the_undisturbed_layer's_highest_heavy_atom_Å": 0.5, "bader_charge_of_the_bound_molecule_e": -0.01}, "reactions": [{"sort": "scission of one of its C–H bonds", "equation": "Ru(EtCp)₂ → C₁₄H₁₇Ru* + H*, by C–H scission"}, {"sort": "an attack at the inhibitor's own O–H", "equation": "[C₅H₆O₂]H* + Ru(EtCp)₂ → [C₅H₆O₂]Ru(EtCp)* + EtCpH", "outcome": "DFT converged a saddle, which in the learned potential leads from the whole precursor to the products. On the way in between the inhibitors, the potential found no hump that lay above both its own top of the reaction and a level 1.1 eV under the gas.", "values": [{"quantity": "energy of the saddle, from the layer and the gas apart", "eV": {"r²SCAN+rVV10": 2.02, "optB88-vdW": 1.58, "rev-vdW-DF2": 1.97}, "agreement": "The slab's 3 methods with dispersion agree on the sign, and span 0.44 eV, or 22% of r²SCAN+rVV10's value."}, {"quantity": "barrier, from the bound precursor to the saddle", "eV": {"r²SCAN+rVV10": 2.96, "optB88-vdW": 2.74, "rev-vdW-DF2": 2.81}, "agreement": "The slab's 3 methods with dispersion span 0.22 eV, or 7% of r²SCAN+rVV10's value."}, {"quantity": "reaction energy with all the products on the surface, from the layer and the gas apart", "eV": {"r²SCAN+rVV10": 0.94, "optB88-vdW": 0.46, "rev-vdW-DF2": 0.89}, "agreement": "The slab's 3 methods with dispersion agree on the sign, and span 0.48 eV, or 51% of r²SCAN+rVV10's value."}, {"quantity": "reaction energy with its last product in the gas, from the layer and the gas apart", "eV": {"r²SCAN+rVV10": 2.41, "optB88-vdW": 1.96, "rev-vdW-DF2": 2.26}, "agreement": "The slab's 3 methods with dispersion agree on the sign, and span 0.45 eV, or 19% of r²SCAN+rVV10's value."}], "states": [{"state": "the reaction's top", "energy_eV": 2.02, "lengths_Å": {"H128–C158": 1.4, "Ru157–O121": 2.3, "O121–H128": 1.2, "Ru157–C158": 2.92, "Ru157–C159": 2.86, "Ru157–C162": 2.33, "Ru157–C163": 2.16, "Ru157–C164": 2.43}, "height_of_its_Ru_above_the_undisturbed_layer's_highest_heavy_atom_Å": 0.5, "bonded_neighbours_Å": {"O121": "H128 1.20, C119 1.31, Ru157 2.30", "H128": "O121 1.20, C158 1.40", "Ru157": "8 C at 2.10 to 2.43, O121 2.30", "C158": "H165 1.08, H128 1.40, C159 1.42, C164 1.46"}, "bader_charges_e": {"O121": -1.17, "H128": 0.45, "Ru157": 0.75, "C158": -0.19}, "work_function_eV": 2.94, "dipole_e_Å": 1.89}, {"state": "the products on the surface", "energy_eV": 0.94, "lengths_Å": {"H128–C158": 1.09, "Ru157–O121": 2.13, "O121–H128": 2.34, "Ru157–C158": 2.77, "Ru157–C159": 2.31, "Ru157–C162": 2.17, "Ru157–C163": 2.13, "Ru157–C164": 2.22}, "height_of_its_Ru_above_the_undisturbed_layer's_highest_heavy_atom_Å": 0.4, "bonded_neighbours_Å": {"O121": "C119 1.27, Ru157 2.13", "H128": "C158 1.09", "Ru157": "9 C at 2.13 to 2.31, O121 2.13", "C158": "H128 1.09, H165 1.10, C164 1.51, C159 1.52"}, "bader_charges_e": {"O121": -1.18, "H128": 0.03, "Ru157": 0.88, "C158": 0.06}, "work_function_eV": 2.43, "dipole_e_Å": 2.34}, {"state": "the surface without what leaves", "energy_eV": 2.41, "lengths_Å": {"Ru157–O121": 2.13}, "height_of_its_Ru_above_the_undisturbed_layer's_highest_heavy_atom_Å": -0.7, "bonded_neighbours_Å": {"O121": "C119 1.26, Ru157 2.13", "Ru157": "C175 2.10, C179 2.11, C178 2.11, C180 2.16, C174 2.16, C132 2.28, C133 2.37, O121 2.13"}, "bader_charges_e": {"O121": -1.21, "Ru157": 0.81}, "work_function_eV": 2.93, "dipole_e_Å": 1.91}]}], "not_searched": ["The clean face's reaction Ru(EtCp)₂ → Ru(EtCp)* + EtCp* wasn't searched here."], "rates": {"celsius": [150, 250, 350], "gas_pressure_Pa": 10, "log10_collisions_with_a_site_per_second": [4.2, 4.1, 4.1], "the_whole_molecule": {"vibrations": "estimated", "entropy_of_adsorption_J_per_mol_K_at_250_C_and_1_bar": -198, "desorption": {"log10_prefactor_per_second_at_250_C": 18.2, "arrhenius_activation_energy_eV_at_250_C": {"r²SCAN+rVV10": 0.83, "rev-vdW-DF2": 0.73, "optB88-vdW": 1.05}, "log10_rate_constant_per_second": {"r²SCAN+rVV10": [8.3, 10.2, 11.5], "rev-vdW-DF2": [9.5, 11.2, 12.3], "optB88-vdW": [5.7, 8.1, 9.7], "spread": [3.8, 3.1, 2.6]}}, "log10_share_of_sites_taken_if_it_did_not_react": {"r²SCAN+rVV10": [-4.1, -6.1, -7.4], "rev-vdW-DF2": [-5.3, -7.1, -8.2], "optB88-vdW": [-1.5, -4.0, -5.6], "spread": [3.8, 3.1, 2.6]}}, "reactions": [{"equation": "Ru(EtCp)₂ → C₁₄H₁₇Ru* + H*, by C–H scission"}, {"equation": "[C₅H₆O₂]H* + Ru(EtCp)₂ → [C₅H₆O₂]Ru(EtCp)* + EtCpH, where the inhibitor's group is in square brackets", "vibrations": "estimated", "over_its_transition_state_from_the_bound_molecule": {"log10_prefactor_per_second_at_250_C": 13.0, "log10_rate_constant_per_second": {"r²SCAN+rVV10": [-20.1, -13.8, -9.5], "rev-vdW-DF2": [-18.3, -12.3, -8.3], "optB88-vdW": [-17.5, -11.7, -7.7], "spread": [2.6, 2.1, 1.8]}}, "log10_rate_per_site_per_second_if_it_were_the_only_reaction": {"r²SCAN+rVV10": [-24.3, -19.9, -16.9], "rev-vdW-DF2": [-23.6, -19.4, -16.5], "optB88-vdW": [-19.1, -15.6, -13.3], "spread": [5.2, 4.3, 3.6]}}]}}, "on_the_layer_with_one_molecule_missing": {"the_layer_alone": {"room_above_the_roomiest_site_Å": 3.1, "work_function_eV": 3.71, "dipole_e_Å": 1.23}, "binding": {"value": {"quantity": "adsorption energy of the whole precursor, which is negative where it binds", "eV": {"r²SCAN+rVV10": -1.12, "optB88-vdW": -1.21, "rev-vdW-DF2": -0.92}, "agreement": "The slab's 3 methods with dispersion agree on the sign, and span 0.29 eV, or 26% of r²SCAN+rVV10's value."}, "held_by": "no bond or hydrogen bond, going by distances", "shortest_distances_Å": {"its H to the face's Ru": 2.97}, "height_of_its_Ru_above_the_undisturbed_layer's_highest_heavy_atom_Å": 2.5, "bader_charge_of_the_bound_molecule_e": -0.03}, "reactions": [{"sort": "scission of one of its C–H bonds", "equation": "Ru(EtCp)₂ → C₁₄H₁₇Ru* + H*, by C–H scission", "outcome": "DFT converged a saddle, which in the learned potential leads from the whole precursor to the products. On the way in between the inhibitors, the potential found no hump that lay above both its own top of the reaction and a level 1.1 eV under the gas.", "values": [{"quantity": "energy of the saddle, from the layer and the gas apart", "eV": {"r²SCAN+rVV10": -0.38, "optB88-vdW": -0.24, "rev-vdW-DF2": -0.08}, "agreement": "The slab's 3 methods with dispersion agree on the sign, and span 0.30 eV, or 79% of r²SCAN+rVV10's value."}, {"quantity": "barrier, from the bound precursor to the saddle", "eV": {"r²SCAN+rVV10": 0.74, "optB88-vdW": 0.97, "rev-vdW-DF2": 0.85}, "agreement": "The slab's 3 methods with dispersion span 0.23 eV, or 31% of r²SCAN+rVV10's value."}, {"quantity": "that top less the same reaction's on the clean face, each from its own reactants apart, in its own cell and at its own best site, which needn't be the same one", "eV": {"r²SCAN+rVV10": 2.56, "optB88-vdW": 2.16, "rev-vdW-DF2": 2.44}, "agreement": "The slab's 3 methods with dispersion agree on the sign, and span 0.40 eV, or 16% of r²SCAN+rVV10's value."}, {"quantity": "reaction energy with all the products on the surface, from the layer and the gas apart", "eV": {"r²SCAN+rVV10": -1.13, "optB88-vdW": -0.84, "rev-vdW-DF2": -0.72}, "agreement": "The slab's 3 methods with dispersion agree on the sign, and span 0.41 eV, or 36% of r²SCAN+rVV10's value."}], "states": [{"state": "the reaction's top", "energy_eV": -0.38, "lengths_Å": {"C149–H158": 1.56, "H158–Ru80": 1.69, "C149–Ru80": 2.14}, "height_of_its_Ru_above_the_undisturbed_layer's_highest_heavy_atom_Å": 1.4, "bonded_neighbours_Å": {"Ru80": "H158 1.69, C149 2.14, 9 Ru at 2.67 to 2.75", "C149": "C150 1.44, C148 1.45, Ru80 2.14, Ru143 2.30", "H158": "Ru80 1.69"}, "bader_charges_e": {"Ru80": 0.09, "C149": -0.25, "H158": 0.0}, "work_function_eV": 3.47, "dipole_e_Å": 1.43}, {"state": "the products on the surface", "energy_eV": -1.13, "lengths_Å": {"C149–H158": 3.64, "H158–Ru80": 3.3, "C149–Ru80": 2.11}, "height_of_its_Ru_above_the_undisturbed_layer's_highest_heavy_atom_Å": 0.9, "bonded_neighbours_Å": {"Ru80": "C149 2.11, 9 Ru at 2.60 to 2.74", "C149": "C150 1.45, C148 1.47, Ru80 2.11, Ru143 2.26, Ru85 2.47", "H158": "Ru83 1.86, Ru79 1.90, Ru84 1.91"}, "bader_charges_e": {"Ru80": 0.14, "C149": -0.36, "H158": -0.29}, "work_function_eV": 3.31, "dipole_e_Å": 1.56}], "positions_Å": {"the reaction's top": "Ru80 1.36 0.81 12.46; Ru143 2.26 0.85 16.56; C144 0.47 2.08 16.57; C145 1.63 2.89 16.34; C146 2.13 3.99 17.24; C147 1.50 3.98 18.63; C148 2.20 2.42 15.10; C149 1.36 1.39 14.52; C150 0.34 1.15 15.50; H151 -0.20 2.17 17.42; H152 3.22 3.91 17.32; H153 1.94 4.96 16.78; H154 0.43 4.21 18.57; H155 1.96 4.73 19.26; H156 1.60 3.01 19.11; H157 3.15 2.71 14.66; H158 2.34 0.43 13.78; H159 -0.45 0.43 15.41; C160 4.00 -0.48 16.58; C161 4.29 0.71 17.33; C162 5.39 1.68 17.05; C163 6.75 1.18 17.56; C164 3.37 0.75 18.43; C165 2.53 -0.40 18.36; C166 2.92 -1.16 17.22; H167 4.52 -0.78 15.68; H168 5.45 1.84 15.97; H169 5.16 2.64 17.52; H170 6.99 0.21 17.10; H171 6.74 1.04 18.64; H172 7.54 1.88 17.31; H173 3.34 1.52 19.18; H174 1.74 -0.65 19.05; H175 2.49 -2.10 16.91"}}, {"sort": "an attack at the inhibitor's own O–H", "equation": "[C₅H₆O₂]H* + Ru(EtCp)₂ → [C₅H₆O₂]Ru(EtCp)* + EtCpH"}], "not_searched": ["The clean face's reaction Ru(EtCp)₂ → Ru(EtCp)* + EtCp* wasn't searched here."], "rates": {"celsius": [150, 250, 350], "gas_pressure_Pa": 10, "log10_collisions_with_a_site_per_second": [4.2, 4.1, 4.1], "the_whole_molecule": {"vibrations": "estimated", "entropy_of_adsorption_J_per_mol_K_at_250_C_and_1_bar": -198, "desorption": {"log10_prefactor_per_second_at_250_C": 18.2, "arrhenius_activation_energy_eV_at_250_C": {"r²SCAN+rVV10": 1.01, "rev-vdW-DF2": 0.81, "optB88-vdW": 1.1}, "log10_rate_constant_per_second": {"r²SCAN+rVV10": [6.2, 8.5, 10.1], "rev-vdW-DF2": [8.6, 10.4, 11.7], "optB88-vdW": [5.2, 7.7, 9.4], "spread": [3.4, 2.7, 2.3]}}, "log10_share_of_sites_taken_if_it_did_not_react": {"r²SCAN+rVV10": [-2.1, -4.4, -6.0], "rev-vdW-DF2": [-4.4, -6.3, -7.6], "optB88-vdW": [-1.0, -3.6, -5.3], "spread": [3.4, 2.7, 2.3]}}, "reactions": [{"equation": "Ru(EtCp)₂ → C₁₄H₁₇Ru* + H*, by C–H scission", "note": "By r²SCAN+rVV10 at 150 °C its H could return within a second, so its rate holds only if that H is carried off.", "vibrations": "estimated", "over_its_transition_state_from_the_bound_molecule": {"log10_prefactor_per_second_at_250_C": 12.6, "arrhenius_activation_energy_eV_at_250_C": {"r²SCAN+rVV10": 0.53, "rev-vdW-DF2": 0.64, "optB88-vdW": 0.76}, "log10_rate_constant_per_second": {"r²SCAN+rVV10": [6.3, 7.5, 8.3], "rev-vdW-DF2": [5.0, 6.4, 7.4], "optB88-vdW": [3.5, 5.3, 6.4], "spread": [2.8, 2.2, 1.9]}}, "log10_reverse_rate_constant_per_second": {"r²SCAN+rVV10": [4.2, 5.8, 6.9], "rev-vdW-DF2": [5.4, 6.8, 7.8], "optB88-vdW": [6.0, 7.3, 8.1], "spread": [1.8, 1.5, 1.2]}, "log10_chance_that_a_colliding_molecule_reacts_before_it_leaves": {"r²SCAN+rVV10": [-0.3, -1.1, -1.8], "rev-vdW-DF2": [-3.5, -4.0, -4.2], "optB88-vdW": [-1.6, -2.4, -2.9], "spread": [3.2, 2.9, 2.4]}, "log10_rate_per_site_per_second_if_it_were_the_only_reaction": {"r²SCAN+rVV10": [3.9, 3.0, 2.3], "rev-vdW-DF2": [0.6, 0.2, -0.1], "optB88-vdW": [2.5, 1.7, 1.2], "spread": [3.3, 2.8, 2.4]}}, {"equation": "[C₅H₆O₂]H* + Ru(EtCp)₂ → [C₅H₆O₂]Ru(EtCp)* + EtCpH, where the inhibitor's group is in square brackets", "note": "Its energy rises all the way to its products, with no transition state.", "vibrations": "estimated", "log10_rate_per_site_per_second_if_it_were_the_only_reaction": {"r²SCAN+rVV10": [-6.7, -5.7, -4.9], "rev-vdW-DF2": [-7.1, -5.9, -5.1], "optB88-vdW": [-1.7, -1.5, -1.4], "spread": [5.4, 4.4, 3.7]}}]}}, "run_times": ["annealing of the layer with the learned potential PET-MAD and D3(BJ), 2 runs (142 to 156 atoms): 368 to 1,470 s each on 16 vCPUs (AMD EPYC).", "search for the precursor's poses on the layer with the learned potential PET-MAD and D3(BJ), 2 runs (175 to 189 atoms): 735 to 906 s each on 16 vCPUs (AMD EPYC).", "search for the precursor's reaction in the layer with the learned potential PET-MAD and D3(BJ), 4 runs (175 to 189 atoms): 1,409 to 3,257 s each on 16 vCPUs (AMD EPYC).", "r²SCAN+rVV10 relaxation of a molecule in the DFT code, with the learned potential PET-MAD choosing the steps, 2 runs (33 atoms): 48 to 336 s each on 16 vCPUs (AMD EPYC).", "r²SCAN+rVV10 single point of a molecule in the DFT code, with a search for lower electronic states (33 atoms): 36 s on 16 vCPUs (AMD EPYC).", "r²SCAN+rVV10 relaxation, with the learned potential PET-MAD choosing the steps, 19 runs (142 to 189 atoms): 108 to 1,699 s each on 16 vCPUs (AMD EPYC, Intel Xeon).", "anneals by molecular dynamics, and relaxations with a learned potential, and not DFT, 8 runs (175 to 189 atoms): 72 to 205 s each on one shared H100.", "r²SCAN+rVV10 single point, with a search for lower electronic states, 14 runs (142 to 189 atoms): 1,546 to 6,396 s each on 16 vCPUs (AMD EPYC, Intel Xeon).", "r²SCAN+rVV10 search for a saddle in the DFT code, with the learned potential PET-MAD choosing the steps, 7 runs (175 to 189 atoms): 758 to 8,526 s each on 16 vCPUs (AMD EPYC, Intel Xeon).", "r²SCAN+rVV10 relaxation of a molecule in the DFT code, with the learned potential PET-MAD choosing the steps (17 atoms): 26 s on 8 vCPUs (AMD EPYC).", "r²SCAN+rVV10 single point of a molecule in the DFT code, with a search for lower electronic states (17 atoms): 52 s on 8 vCPUs (AMD EPYC).", "rev-vdW-DF2 single point, with a search for lower electronic states, 14 runs (142 to 189 atoms): 785 to 2,580 s each on 16 vCPUs (AMD EPYC, Intel Xeon).", "optB88-vdW single point, with a search for lower electronic states, 14 runs (142 to 189 atoms): 787 to 4,448 s each on 16 vCPUs (AMD EPYC, Intel Xeon).", "rev-vdW-DF2 single point of a molecule in the DFT code, with a search for lower electronic states (33 atoms): 32 s on 16 vCPUs (AMD EPYC).", "optB88-vdW single point of a molecule in the DFT code, with a search for lower electronic states (33 atoms): 22 s on 16 vCPUs (AMD EPYC).", "rev-vdW-DF2 single point of a molecule in the DFT code, with a search for lower electronic states (17 atoms): 24 s on 8 vCPUs (AMD EPYC).", "optB88-vdW single point of a molecule in the DFT code, with a search for lower electronic states (17 atoms): 18 s on 8 vCPUs (AMD EPYC)."]}